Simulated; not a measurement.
{"formula": "SrGdAuTe3", "space_group": "Cmcm", "property": "Bader charges", "method": {"name": "r²SCAN+rVV10, with Bader's analysis of the density", "program": "our DFT code", "known_error": "In our tests on over 100 crystals, our DFT code's and VASP's mean charges of an element differed by 0.01 e in the median, and by about 0.3 e at most, in perchlorates, where our DFT code's match a calculation with all the electrons."}, "notes": ["Sites are numbered by element in the order of the structure's list, and are given only where an element's atoms differ by 0.05 e or more.", "A Bader charge is not an oxidation state: in a salt it's usually smaller, and in an alloy it also counts how the atoms share the space.", "Our own script averages the atoms' charges, and gives any maximum of the density on a bond between two like atoms of a non-metal or metalloid to those atoms.", "The values leave out spin–orbit coupling.", "The remaining notes are on the crystal's structure and ground state.", "Without spin–orbit coupling, a narrow gap in r²SCAN+rVV10 of a compound of Sb, Te, Hg or Tl can be too wide as well as too narrow.", "With spin–orbit coupling a gap in r²SCAN+rVV10 is usually too narrow, so it needn't be nearer the real one than the gap without.", "r²SCAN+rVV10 can choose the wrong magnetic order, or give one to a crystal that really has none."], "caution": "The crystal's structure or ground state is in some doubt; see the notes after the results.", "values": {"mean_charges_e": {"Sr": 1.5, "Gd": 1.75, "Au": -0.46, "Te": -0.93}, "charges_of_unlike_sites_e": {"Te1": -0.85, "Te2": -0.97}, "mean_basin_volumes_Å3": {"Sr": 20.4, "Gd": 18.4, "Au": 25.9, "Te": 39.3}}, "structure": {"cell": {"a": 4.373, "b": 14.658, "c": 11.388}, "sites": [["Sr", "4c", 0, 0.2371, 0.25], ["Gd", "4a", 0, 0, 0], ["Au", "4c", 0, 0.5325, 0.25], ["Te", "4c", 0, 0.9119, 0.25], ["Te", "8f", 0, 0.3549, 0.5567]], "relaxed_in": "r²SCAN+rVV10", "starting_structure": "a calculated one from the Alexandria database"}, "ground_state": {"method": "r²SCAN+rVV10", "program": "our DFT code", "energy_above_hull_meV_per_atom": 4, "magnetic_order": "antiferromagnetic", "kind_of_order_is_decided_in_this_method": false}, "notes_on_the_results": {"notes": ["The remaining notes are on the crystal's structure and ground state.", "The magnetic order is undecided, since the lowest states are too close to rank with confidence.", "The gap depends on the order: in r²SCAN+rVV10 and on the same k-points, another state, with a net moment of 7.0 μB per formula unit, has a gap that is 0.17 eV narrower."]}, "run_times": {"this_property": ["Our DFT code, r²SCAN+rVV10 single point with Bader charges (12 atoms, 120 k-points, spin-polarised): 1.7 min on 16 vCPUs (AMD EPYC)."]}}